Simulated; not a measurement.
{"formula": "Ba3SbO6", "space_group": "R-3", "property": "magnetic ground state among collinear orders", "method": {"name": "r²SCAN", "program": "dft", "known_error": "On oxides and halides that come out as metals without a U in our tests, it told rightly whether a magnet has a net moment or is an antiferromagnet in 25 of 44, and gave moments to 32 of 38 that have no magnetic order. Its competing phases and elements may have used any of our builds. Put on one zero, their energies agreed within 0.13 meV per atom in nine of ten, but about one magnetic run in fifty ended in another state."}, "notes": ["The moments are spins alone, and a site's is that within a sphere whose radius is about 0.4 of its atom's shortest bond.", "The values with spin–orbit coupling rest on a further run, with no atom moved and the spins started along c. All the others leave it out.", "r²SCAN can give a metal moments that are too large, or that the real one lacks, and can choose the wrong order."], "caution": "Some of these results are doubtful; see the notes after them.", "values": {"magnetic_order": "ferromagnetic", "kind_of_order_is_decided_in_this_method": false, "net_moment_μB_per_formula_unit": 1.0, "magnetisation_T": 0.066, "site_moments_μB": {"O": 0.16}, "spin_polarisation_at_fermi_level_percent": -100, "whole_band_gap_of_the_insulating_spin_eV": 4.85, "with_spin_orbit": {"sizes_of_spin_moments_μB": {"O": 0.16}, "net_spin_moment_μB_per_formula_unit": 1.0}, "without_it_on_the_same_k_points": {"sizes_of_spin_moments_μB": {"O": 0.16}, "net_spin_moment_μB_per_formula_unit": 1.0}, "list_of_orders": [{"order": "parallel spins", "energy_meV_per_magnetic_atom": 0}, {"order": "no moments", "energy_meV_per_magnetic_atom": 12.5}]}, "structure": {"cell": {"a": 6.397, "c": 14.842}, "sites": [["Ba", "3a", 0, 0, 0], ["Ba", "6c", 0, 0, 0.2596], ["Sb", "3b", 0, 0, 0.5], ["O", "18f", 0.053, 0.276, 0.5779]], "relaxed_in": "r²SCAN", "starting_structure": "a calculated one from the Alexandria database"}, "ground_state": {"method": "r²SCAN", "program": "dft", "energy_above_hull_meV_per_atom": 78}, "notes_on_the_results": {"notes": ["By their coarse meshes of k-points, the list's energies can be several meV off.", "The polarisation is averaged over about 0.1 eV, and is negative since it favours the minority spin.", "Another structure of this formula, one from Alexandria in space group P2_1/c, lies 6 meV per atom below the crystal.", "The magnetic order is undecided, since a rougher run with opposed spins, which are slight within the atomic spheres, ended near or below parallel spins and wasn't followed up. The values are for the lowest of the other states.", "No state is clearly lower than this one, of those found from 11 collinear starts. The list's distances and energies, per O, are from rougher runs with fewer k-points, on the structure relaxed from parallel spins. With the two compared states relaxed and with the full k-points, the best other state lies 12.8 meV per O higher. One rougher run, whose opposed spins are slight within the atomic spheres, ended 3.8 meV per O above parallel spins, and isn't counted among the other states. So parallel spins may lead by less or not at all.", "It is a half-metal, with its gap in the majority spin. The crystal's carriers and moments are those of holes in its anions' p bands. A functional without exact exchange spreads such holes too far, and so can a hybrid on the same symmetric structure. A real crystal would probably trap them, on single anions or in bonds between two, and not be a magnetic metal."]}}